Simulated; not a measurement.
{"material": "amorphous Al₄₉Si₃₄La₁₇ oxynitride with 8% N", "nominal_atomic_percent": {"Al": 18.8, "La": 6.52, "N": 4.93, "O": 56.69, "Si": 13.05}, "how_its_cells_were_made": "The learned potential PET-MAD-S 1.6 cooled 6 melts of about 100 atoms (starting temperature 3900 to 4400 K) at 85 to 96 K/ps, with its pressure corrected to DFT's, to 45% of their starting temperature, and then to 300 K in a few ps. VASP, in r²SCAN+rVV10 without spin, then relaxed each glass's atoms and volume at 0 K. Springs kept the hot anions from pairing. So fast a quench leaves more disorder than a real glass has, and the composition may really crystallise or unmix.", "cell": "Number 1 of 6. One cell's values scatter about the glass's.", "atoms_in_the_cell": {"Al": 19, "La": 6, "N": 5, "O": 56, "Si": 13}, "structure": {"method": "A learned potential's quench, last relaxed in r²SCAN+rVV10 by our DFT code.", "cubic_cell_side_angstrom": 10.729, "positions_angstrom": {"Al": [[0.38, 9.0, 8.28], [1.41, 3.07, 3.37], [2.23, 8.59, 2.15], [1.32, 7.12, 5.98], [7.04, 1.52, 7.91], [8.66, 2.64, 10.0], [5.55, 3.77, 4.09], [2.57, 10.52, 8.77], [4.84, 10.26, 6.79], [6.79, 4.19, 8.72], [5.01, 2.52, 6.32], [6.27, 9.34, 9.18], [0.68, 1.21, 10.11], [6.25, 7.31, 6.85], [2.93, 4.89, 5.35], [1.93, 2.67, 6.57], [4.05, 7.64, 4.69], [5.07, 4.2, 0.83], [2.57, 3.04, 9.96]], "La": [[9.23, 6.27, 8.14], [8.49, 3.32, 5.3], [2.54, 10.48, 4.87], [9.15, 7.0, 4.29], [0.26, 5.07, 0.49], [6.55, 0.28, 3.64]], "N": [[3.62, 6.39, 8.39], [7.38, 8.53, 10.44], [2.91, 8.06, 6.1], [5.15, 8.65, 7.76], [6.48, 6.03, 8.16]], "O": [[0.45, 1.75, 6.63], [3.22, 6.06, 4.03], [9.02, 5.39, 5.9], [0.52, 7.0, 4.46], [6.8, 4.32, 1.14], [5.28, 4.5, 9.77], [9.88, 1.6, 9.16], [0.16, 7.79, 7.06], [0.89, 9.57, 2.81], [9.9, 8.62, 9.44], [7.94, 2.21, 3.23], [1.96, 6.91, 1.73], [2.58, 4.81, 10.11], [5.24, 7.03, 10.54], [9.59, 8.67, 1.41], [0.32, 0.0, 0.53], [9.22, 2.56, 0.91], [3.17, 10.52, 7.18], [4.63, 0.58, 1.8], [9.34, 0.3, 2.47], [0.77, 0.01, 8.53], [9.06, 5.29, 2.55], [4.52, 4.19, 5.49], [8.64, 1.64, 7.04], [7.02, 6.84, 1.96], [10.5, 2.56, 3.28], [5.0, 10.22, 10.05], [6.11, 2.29, 4.9], [7.83, 10.13, 5.29], [9.75, 10.12, 7.12], [3.36, 8.7, 3.47], [3.36, 1.91, 5.93], [2.51, 1.77, 2.84], [4.88, 3.03, 2.67], [4.26, 5.44, 1.75], [2.41, 3.55, 8.07], [1.71, 3.63, 5.01], [5.64, 7.25, 5.23], [4.84, 10.27, 5.04], [0.66, 5.64, 8.87], [3.85, 2.81, 0.54], [6.84, 4.86, 3.75], [5.55, 8.97, 1.61], [2.52, 1.23, 9.73], [2.28, 8.73, 8.73], [7.35, 10.31, 8.06], [8.54, 4.2, 9.18], [1.96, 5.56, 6.66], [1.84, 4.46, 2.41], [7.07, 2.15, 9.54], [9.23, 6.51, 10.66], [5.47, 1.06, 7.3], [2.98, 9.45, 0.83], [6.5, 3.25, 7.24], [7.93, 8.06, 6.81], [0.94, 2.87, 10.67]], "Si": [[6.33, 7.75, 0.8], [9.02, 8.11, 10.69], [5.11, 6.08, 9.19], [2.85, 5.74, 2.42], [4.48, 9.96, 0.83], [3.85, 2.01, 1.96], [10.1, 0.99, 7.61], [7.46, 5.25, 2.26], [2.23, 5.26, 8.5], [10.43, 10.02, 1.79], [3.47, 7.98, 7.73], [9.28, 1.96, 2.39], [8.2, 9.67, 6.77]]}}, "density": {"method": "The volume that VASP's r²SCAN+rVV10 gave after the learned potential's quench.", "known_error": "It was 4% from the measured density (root mean square) in 45 oxide glasses and dense films.", "g_per_cm3": 3.6}, "thermal_conductivity": {"method": "Calculated by the harmonic theory of Allen and Feldman, in r²SCAN+rVV10 without spin, by our plane-wave PAW DFT code. That relaxed the cell's atoms again at its volume, to 0.003 eV/Å, and found its force constants by perturbation theory, at 500 eV and Γ. They were interpolated to 4×4×4 wavevectors, with the long-ranged forces of the Born charges. A mode's diffusivity sums its couplings to the others by the heat flux, and we gave that sum's delta function a Gaussian's standard deviation of 1.5 meV, which is four spacings of the lower half of the modes. The modes have Bose–Einstein statistics, and the structure is frozen at every temperature. Anharmonicity, the long free paths of sound waves, any electrons' heat and a film's interfaces are left out.", "known_error": "It usually reads low, and it failed its check on films. For about 55 bulk oxide glasses at room temperature, it gave a median 0.8 of the measured value, and 0.65 to 1.1 for eight in ten. About a quarter of those were measured as diffusivities, which we multiplied by our own heat capacities. For 19 oxide and nitride films the median was 0.8 too, but that range was 0.5 to 1.6, and it predicted the changes between one laboratory's films no better than assuming none. In–Zn and In–Ga–Zn oxides read 0.45 to 0.75, and no oxide of Hf or Zr could be checked. Other temperatures are nearly unchecked, and the cold values can be much lower still, as Si₃N₄'s was at 100 K.", "at_300_k_w_per_m_k": 0.971, "along_x_y_and_z_at_300_k_w_per_m_k": [0.97, 1.11, 0.834], "by_temperature_w_per_m_k": {"100 K": 0.411, "150 K": 0.618, "200 K": 0.773, "250 K": 0.887, "300 K": 0.971, "400 K": 1.08, "500 K": 1.15, "600 K": 1.19}}, "dielectric_response": {"method": "Perturbation theory in r²SCAN+rVV10 by our DFT code, on a shifted 2×2×2 mesh, with the ions' part from the harmonic modes at Γ. One soft mode can dominate that part in a cell.", "known_error": "These weren't themselves checked against measurements. In 356 oxide cells both constants were a median 2% above those of a method in VASP, whose static constant erred by about 25% against measured oxides. That one was 1.6 to 1.8 times too high for five of nine films with much La or Zr, and only 0.4 to 0.6 of the four highest measured constants, those of Nb₂O₅, SrTa₂O₆, LaLuO₃ and a bismuth borate.", "electronic_dielectric_constant": 2.99, "static_dielectric_constant": 9.66, "mean_born_charges_e": {"Al": 2.73, "La": 3.91, "N": -2.21, "O": -1.9, "Si": 3.26}}, "run_times": ["r²SCAN+rVV10 relaxation, perturbation theory with a field and Allen–Feldman sums in our DFT code (99 atoms): 408 s on 16 vCPUs (AMD EPYC)."]}